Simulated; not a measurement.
{"material": "amorphous SiO₂/largely crystalline HfO₂ with an oxide layer of 50% C and 50% Y", "family": "dipole layers between amorphous silica and largely crystalline hafnia", "design": {"dopant": "Y", "codopant": "C", "share": 50}, "added_cations_1e14_per_cm2": {"C": 3.63, "Y": 3.63}, "method": "Learned potentials made this structure. NEP89 quenched the two films, and PET-MAD relaxed them, and then, with every mass set to 25 u, melted the middle of the stack at 5000 K, held it at 3200 K for 4.5 ps, cooled it to 1400 K in 9 ps and then to 100 K, and relaxed it. r²SCAN at 500 eV (PAW, Γ point, dipole correction) then relaxed it for up to 12 steps, towards 0.12 eV/Å. Atoms tagged 0 stayed where the potentials put them, and those tagged 2 moved as one body. The undoped stacks' and crystalline oxides' values were calculated beforehand in the DFT code, with the same PAW files. A threshold shift is the vacuum step of a blank, which is the same stack with a layer of HfO₂, less this stack's. In trials with C alone, no chain of bonds joined the silica to the hafnia in 12 of 16 cells. The shift of such a cell is that of two separate faces with the oxide between them, and not of a bonded gate stack. About half of the carbon was free CO₂.", "check_against_measurements": "This method missed its check: for six elements, differences between mean shifts were 0.32 V off, where 0.25 was allowed and predicting no change gives 0.44. That supports a large change's direction, and not its size. The other quantities are unchecked. No measured shift was compared for C. Measured with Y alone, in other stacks: −0.14 V for 0.1 nm of its oxide, and −0.22 V for 0.7 nm (Zheng et al., IEEE Transactions on Electron Devices, 2022).", "limits": "There is no silicon channel, gate metal or fixed charge, and the layer was put at the interface by hand. The potentials have no explicit long-range electrostatics. PET-MAD's energies favour large dipoles more than r²SCAN's do, so it probably exaggerates differences between layers. The slab's free faces can set its gap. The melt's height is fixed by an assumed volume for each oxide, which the added thickness mostly repeats.", "note": "This is one small glass. Its step scatters from glass to glass by 0.6 to 1.2 V, depending on the layer, so only the mean of many is a prediction. A state's shares are as the DFT code divides it among the atoms, and another division would give other shares.", "zero_of_the_shifts": "The blank only adds HfO₂ to HfO₂, which should shift nothing, yet its vacuum step lies 0.26 ± 0.05 V from that of the stack with no layer, for an unknown cause. So the zero of these shifts is unsure by about that much, and those from the blank were mostly more negative than the measured ones.", "threshold_shift_of_all_cells_V": {"mean": -0.481, "standard_error": 0.088, "cells": 124, "mean_from_the_stack_with_no_layer": -0.215}, "r2SCAN": {"vacuum_step_hafnia_less_silica_eV": -1.74, "slab_gap_eV": 4.339, "highest_filled_state_shares": {"Si": 0.02, "O": 0.95, "Hf": 0.0, "Y": 0.02, "C": 0.01}, "lowest_empty_state_shares": {"Si": 0.0, "O": 0.43, "Hf": 0.57, "Y": 0.0, "C": 0.0}, "threshold_shift_V": 0.888, "largest_force_left_eV_per_angstrom": 0.587, "dopants": {"C": {"effective_coordination_number": 2.25, "oxygen_bond_angstrom": 1.191, "share_of_its_oxygens_on_Si": 0.0, "share_of_its_oxygens_on_Hf": 0.11}, "Y": {"effective_coordination_number": 4.84, "oxygen_bond_angstrom": 2.228, "share_of_its_oxygens_on_Si": 0.22, "share_of_its_oxygens_on_Hf": 0.61}}, "Si_O_Si_bridges": 46, "oxygens_on_one_Si": 4, "O_O_bonds": 0}, "structure_from_the_learned_potentials": {"cell_angstrom": [10.5, 10.5, 30.0], "elements": "Si O Si O O O O O O Si O O O O Si Si O Si O Si O O O O Si O Si Si O O Si O O Si Si Si O O O Si O Si O O O Si Si Si Si O O O O O O O O O O O Si Si O O Si O O Si O O O O O O O Hf Hf O O Hf O O O Hf O O Hf O Hf O O Hf O Hf O O Hf Hf O O Hf O O Hf O O O O Hf Hf Hf O O O O O Hf O Hf O O O O O O O O Hf Hf O O O Hf Hf Hf O O O O O O Hf Hf O O Y O Y O O O O Y Y C C C O O O O O O C O O", "tags": "0001010000110101000111100111100111110110010100100001100100011101111000111121211111212121212121111122121121212222111221222221121112212212122212221111111111111111111111", "positions_angstrom": [[9.522, 5.212, 6.553], [1.116, 10.161, 7.763], [8.882, 2.516, 6.546], [0.971, 0.307, 12.569], [2.77, 6.05, 5.72], [7.862, 2.855, 12.458], [8.828, 3.955, 5.769], [6.67, 3.954, 9.119], [2.35, 8.626, 5.838], [1.227, 9.735, 6.174], [10.153, 7.719, 12.952], [8.624, 5.497, 12.591], [7.623, 1.512, 6.279], [4.407, 8.39, 10.131], [9.323, 7.994, 6.492], [3.522, 4.598, 9.25], [2.025, 3.406, 5.458], [4.542, 7.228, 9.003], [2.175, 1.933, 7.508], [2.206, 0.841, 11.662], [8.466, 1.083, 10.629], [0.109, 1.287, 9.184], [2.302, 2.465, 12.0], [5.944, 7.46, 8.185], [6.15, 8.318, 6.805], [3.343, 10.178, 12.006], [8.832, 7.112, 12.239], [9.986, 7.87, 9.651], [2.464, 0.762, 10.021], [8.635, 5.38, 7.92], [1.447, 2.0, 6.051], [5.172, 8.598, 12.664], [6.0, 1.98, 10.963], [6.581, 9.194, 13.248], [8.925, 4.01, 11.965], [1.397, 3.665, 12.759], [1.71, 0.561, 5.33], [4.2, 3.185, 9.597], [6.522, 9.384, 14.829], [3.375, 7.465, 6.288], [9.518, 6.581, 5.71], [7.346, 1.477, 11.717], [7.717, 8.217, 6.385], [4.647, 5.731, 9.513], [3.365, 7.484, 7.914], [2.111, 4.739, 6.434], [1.855, 6.315, 11.2], [8.258, 4.146, 8.896], [6.875, 0.624, 7.445], [3.033, 4.495, 7.73], [9.944, 7.774, 7.998], [7.0, 0.172, 12.611], [10.341, 3.386, 12.413], [5.924, 9.937, 6.897], [8.842, 2.826, 8.144], [9.891, 9.451, 9.968], [4.935, 7.755, 5.833], [0.576, 4.932, 6.932], [10.242, 9.147, 5.804], [0.839, 7.18, 10.26], [9.28, 0.359, 9.439], [5.729, 2.674, 9.534], [5.98, 1.523, 8.437], [8.827, 7.193, 10.585], [3.921, 8.69, 11.659], [8.938, 4.218, 10.351], [7.613, 8.019, 12.799], [1.67, 0.915, 8.661], [10.326, 1.927, 6.174], [8.086, 10.448, 8.29], [2.325, 5.154, 10.148], [2.832, 7.461, 11.892], [9.384, 9.771, 15.668], [0.415, 5.632, 16.085], [1.448, 4.625, 24.665], [1.301, 1.613, 19.274], [8.453, 6.07, 23.135], [1.602, 3.238, 20.459], [8.47, 0.441, 20.997], [10.187, 9.481, 20.621], [1.386, 5.709, 21.045], [10.126, 2.785, 18.997], [6.696, 2.234, 22.659], [10.185, 4.22, 20.543], [1.441, 2.182, 24.602], [8.411, 8.413, 20.882], [3.197, 3.477, 24.241], [6.988, 8.125, 18.782], [6.698, 3.484, 24.246], [8.469, 5.661, 21.055], [4.951, 9.876, 24.662], [1.3, 6.932, 19.274], [10.195, 7.477, 22.644], [3.189, 9.53, 20.815], [5.001, 5.537, 21.016], [10.235, 0.276, 19.102], [8.478, 1.605, 19.302], [3.195, 4.542, 20.645], [6.701, 10.204, 22.848], [8.454, 9.882, 24.659], [6.587, 4.176, 20.397], [3.201, 4.948, 22.85], [10.08, 8.082, 19.07], [6.66, 9.36, 20.618], [10.197, 10.203, 22.838], [6.71, 2.646, 18.921], [3.196, 2.227, 22.654], [4.889, 0.572, 17.264], [4.951, 0.819, 23.139], [10.201, 8.731, 24.228], [1.449, 0.816, 23.127], [10.19, 2.231, 22.648], [10.164, 5.576, 19.054], [4.794, 8.363, 17.097], [4.813, 8.413, 20.321], [8.449, 2.189, 24.611], [4.951, 6.066, 23.138], [2.218, 10.135, 15.553], [3.202, 8.729, 24.232], [6.711, 7.482, 22.653], [3.204, 7.476, 22.649], [3.203, 10.2, 22.841], [4.945, 4.628, 24.67], [1.46, 0.422, 21.059], [4.984, 0.405, 20.998], [1.45, 7.434, 24.597], [4.56, 3.167, 20.018], [8.474, 6.871, 19.466], [5.084, 1.371, 19.115], [8.46, 7.438, 24.61], [6.7, 4.955, 22.856], [1.532, 8.409, 20.668], [8.449, 0.823, 23.133], [1.45, 6.062, 23.131], [3.283, 9.651, 17.186], [4.944, 2.184, 24.615], [8.385, 3.201, 20.682], [4.956, 7.435, 24.608], [8.45, 4.632, 24.666], [10.2, 4.949, 22.845], [2.284, 8.15, 18.039], [6.706, 8.732, 24.238], [10.196, 3.478, 24.237], [1.452, 9.876, 24.652], [3.139, 0.125, 19.122], [5.017, 6.866, 18.7], [8.433, 0.72, 17.08], [6.63, 9.634, 16.895], [6.86, 5.518, 18.983], [4.811, 5.0, 12.351], [4.368, 3.029, 15.513], [1.729, 3.523, 14.314], [0.529, 9.331, 14.02], [1.781, 1.842, 15.567], [4.99, 5.433, 13.406], [1.02, 6.42, 15.505], [4.631, 3.871, 16.259], [5.157, 5.84, 14.482], [2.222, 2.01, 17.606], [10.175, 1.336, 15.815], [6.762, 0.155, 19.097], [1.634, 7.254, 14.971], [3.048, 5.729, 19.06], [9.348, 0.442, 16.19], [1.527, 5.288, 12.424], [4.889, 4.687, 17.036]]}, "structure_after_r2SCAN": {"cell_angstrom": [10.5, 10.5, 30.0], "elements": "Si O Si O O O O O O Si O O O O Si Si O Si O Si O O O O Si O Si Si O O Si O O Si Si Si O O O Si O Si O O O Si Si Si Si O O O O O O O O O O O Si Si O O Si O O Si O O O O O O O Hf Hf O O Hf O O O Hf O O Hf O Hf O O Hf O Hf O O Hf Hf O O Hf O O Hf O O O O Hf Hf Hf O O O O O Hf O Hf O O O O O O O O Hf Hf O O O Hf Hf Hf O O O O O O Hf Hf O O Y O Y O O O O Y Y C C C O O O O O O C O O", "tags": "0001010000110101000111100111100111110110010100100001100100011101111000111121211111212121212121111122121121212222111221222221121112212212122212221111111111111111111111", "positions_angstrom": [[9.522, 5.212, 6.553], [1.116, 10.161, 7.763], [8.882, 2.516, 6.546], [0.902, 0.294, 12.461], [2.77, 6.05, 5.72], [7.852, 2.743, 12.478], [8.828, 3.955, 5.769], [6.67, 3.954, 9.119], [2.35, 8.626, 5.838], [1.227, 9.735, 6.174], [10.094, 7.515, 12.781], [8.519, 5.376, 12.541], [7.623, 1.512, 6.279], [4.349, 8.368, 10.14], [9.323, 7.994, 6.492], [3.521, 4.599, 9.244], [2.025, 3.406, 5.458], [4.542, 7.228, 9.003], [2.175, 1.933, 7.508], [2.182, 0.821, 11.625], [8.457, 1.064, 10.611], [0.112, 1.24, 9.218], [2.297, 2.427, 12.016], [5.944, 7.46, 8.185], [6.15, 8.318, 6.805], [3.279, 10.132, 12.013], [8.767, 6.943, 12.078], [9.981, 7.818, 9.627], [2.496, 0.762, 10.002], [8.635, 5.38, 7.92], [1.447, 2.0, 6.051], [5.092, 8.52, 12.66], [5.984, 1.986, 10.95], [6.58, 9.061, 13.056], [8.898, 3.894, 11.954], [1.376, 3.612, 12.78], [1.71, 0.561, 5.33], [4.195, 3.186, 9.593], [6.698, 9.14, 14.621], [3.375, 7.465, 6.288], [9.518, 6.581, 5.71], [7.312, 1.414, 11.675], [7.717, 8.217, 6.385], [4.64, 5.733, 9.518], [3.365, 7.484, 7.914], [2.111, 4.739, 6.434], [1.811, 6.269, 11.202], [8.258, 4.146, 8.896], [6.875, 0.624, 7.445], [3.033, 4.495, 7.73], [9.944, 7.774, 7.998], [6.922, 0.061, 12.467], [10.323, 3.321, 12.436], [5.924, 9.937, 6.897], [8.842, 2.826, 8.144], [9.824, 9.386, 10.004], [4.935, 7.755, 5.833], [0.576, 4.932, 6.932], [10.242, 9.147, 5.804], [0.849, 7.162, 10.234], [9.272, 0.314, 9.444], [5.723, 2.68, 9.521], [5.98, 1.523, 8.437], [8.834, 7.002, 10.436], [3.852, 8.646, 11.658], [8.95, 4.118, 10.348], [7.518, 7.885, 12.464], [1.67, 0.915, 8.661], [10.326, 1.927, 6.174], [8.086, 10.448, 8.29], [2.323, 5.128, 10.156], [2.733, 7.455, 11.927], [9.505, 9.568, 15.291], [0.825, 5.493, 16.37], [1.252, 3.973, 24.237], [1.147, 1.066, 18.908], [8.257, 5.418, 22.707], [1.407, 2.641, 20.144], [8.296, -0.176, 20.579], [10.007, 8.884, 20.17], [1.192, 5.126, 20.603], [9.962, 2.205, 18.647], [6.5, 1.582, 22.231], [9.987, 3.628, 20.153], [1.245, 1.53, 24.174], [8.239, 7.803, 20.462], [3.0, 2.825, 23.813], [6.798, 7.554, 18.397], [6.502, 2.832, 23.817], [8.244, 5.058, 20.632], [4.755, 9.224, 24.233], [1.12, 6.312, 18.828], [9.998, 6.825, 22.216], [2.982, 8.913, 20.363], [4.802, 4.953, 20.602], [10.088, -0.299, 18.69], [8.296, 1.04, 18.911], [3.007, 3.951, 20.222], [6.505, 9.552, 22.42], [8.257, 9.23, 24.231], [6.398, 3.614, 19.974], [3.005, 4.296, 22.421], [9.902, 7.485, 18.613], [6.48, 8.756, 20.215], [10.001, 9.551, 22.41], [6.517, 2.082, 18.523], [2.999, 1.575, 22.225], [4.742, 0.013, 16.896], [4.755, 0.167, 22.711], [10.004, 8.079, 23.799], [1.252, 0.164, 22.698], [9.993, 1.579, 22.22], [9.943, 4.97, 18.668], [4.692, 7.824, 16.632], [4.626, 7.83, 19.893], [8.253, 1.537, 24.183], [4.755, 5.414, 22.71], [2.117, 9.821, 15.286], [3.006, 8.077, 23.803], [6.515, 6.83, 22.225], [3.008, 6.824, 22.221], [3.006, 9.548, 22.413], [4.749, 3.976, 24.241], [1.282, -0.188, 20.636], [4.771, -0.2, 20.584], [1.254, 6.782, 24.169], [4.386, 2.593, 19.648], [8.282, 6.271, 19.05], [4.877, 0.823, 18.74], [8.264, 6.786, 24.182], [6.504, 4.303, 22.428], [1.326, 7.792, 20.248], [8.252, 0.171, 22.705], [1.254, 5.41, 22.703], [3.2, 9.115, 16.808], [4.747, 1.532, 24.187], [8.183, 2.615, 20.289], [4.76, 6.783, 24.18], [8.254, 3.98, 24.238], [10.003, 4.297, 22.417], [2.282, 7.595, 17.761], [6.51, 8.08, 23.809], [10.0, 2.826, 23.809], [1.255, 9.224, 24.224], [2.944, -0.426, 18.703], [4.796, 6.314, 18.245], [8.329, 0.263, 16.764], [6.523, 9.113, 16.648], [6.648, 4.95, 18.553], [5.458, 5.266, 12.275], [4.332, 2.488, 15.179], [1.705, 3.435, 14.336], [0.605, 9.103, 13.713], [1.739, 1.579, 15.378], [5.802, 5.544, 13.351], [1.295, 6.199, 15.579], [4.468, 3.453, 15.812], [6.111, 5.795, 14.448], [2.241, 1.705, 17.402], [10.15, 1.113, 15.815], [6.577, -0.394, 18.738], [1.751, 6.935, 14.814], [2.865, 5.113, 18.631], [9.342, 0.147, 15.947], [1.512, 5.224, 12.421], [4.611, 4.412, 16.447]]}, "run_times": ["melt and quench of 2 cells with the learned potential PET-MAD, 64 runs (166 atoms): 2,106 to 6,745 s each on 4 vCPUs (AMD EPYC, Intel Xeon).", "r²SCAN relaxation, 125 runs (166 atoms): 161 to 999 s each on 16 vCPUs (AMD EPYC, Intel Xeon).", "HSE06 single point, 4 runs (166 atoms): 435 to 1,223 s each on 16 vCPUs (AMD EPYC, Intel Xeon)."]}